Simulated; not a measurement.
{"series": "Capture at the levels of Pt_i in α-quartz SiO₂", "what_changes": "the charge", "about": "These values are gathered from the members' own records, and the series may have further members that aren't given here. A pair of members is compared in the methods that have both. The methods disagree on it if two put it in opposite orders, each by more than any stated margin, and it's otherwise too close to tell if one is within that margin. Signs are counted likewise. A percentage is null where the mean size is within the margin. Agreement between methods doesn't show that they're right.", "quantities": [{"quantity": "the level above the valence band, in eV", "methods_and_checks": ["DFT, in supercells of 120 to 224 sites, with the screened hybrid HSE06, r²SCAN with 1/ε∞ of exact exchange (DD-r²SCAN), the middle-range hybrid HISS and plain r²SCAN. Each has its own band edges and its own curves, along the line between the two charges' minima. A small v is a vacancy. HSE06's levels passed their lab check, missing 55 measured ones, mostly in Si, Ge and GaN, by 0.13 eV on average (10% of the gap), while HISS's and r²SCAN's failed it. HSE06's differences within a host missed by 0.14 eV, nearly their own mean size, its only three in oxides were about 0.4 eV too shallow, and no gate oxide or silicon nitride was checked."], "members": [{"member": "(+2/+1)", "note": "Its own record has further notes.", "HSE06": 1.92, "DD-r²SCAN": 3.38, "HISS": 2.61, "r²SCAN": 1.03}, {"member": "(+1/0)", "note": "Its own record has further notes.", "HSE06": 3.61, "DD-r²SCAN": 5.62, "HISS": 4.59, "r²SCAN": 2.61}, {"member": "(0/-1)", "note": "-1 is never the stable charge. Its own record has further notes.", "HSE06": 6.44, "DD-r²SCAN": 8.18, "HISS": 7.28, "r²SCAN": 5.42}], "agreement": {"margin": 0.03, "all methods": {"on_each_member's_sign": {"agree": 3, "disagree": 0}, "on_each_pair's_order": {"agree": 3, "disagree": 0}}, "DD-r²SCAN against HSE06": {"on_each_member's_sign": {"agree": 3, "disagree": 0}, "on_each_pair's_order": {"agree": 3, "disagree": 0}, "mean_difference": 1.74, "mean_absolute_difference_as_percent_of_the_mean_size": 43.5, "mean_absolute_difference_in_changes_between_members_as_percent_of_their_mean_size": 12.2}, "HISS against HSE06": {"on_each_member's_sign": {"agree": 3, "disagree": 0}, "on_each_pair's_order": {"agree": 3, "disagree": 0}, "mean_difference": 0.837, "mean_absolute_difference_as_percent_of_the_mean_size": 21.0, "mean_absolute_difference_in_changes_between_members_as_percent_of_their_mean_size": 6.4}, "r²SCAN against HSE06": {"on_each_member's_sign": {"agree": 3, "disagree": 0}, "on_each_pair's_order": {"agree": 3, "disagree": 0}, "mean_difference": -0.97, "mean_absolute_difference_as_percent_of_the_mean_size": 24.3, "mean_absolute_difference_in_changes_between_members_as_percent_of_their_mean_size": 2.9}}}, {"quantity": "the mean of the two charges' relaxation energies, in eV", "methods_and_checks": ["DFT, in supercells of 120 to 224 sites, with the screened hybrid HSE06, r²SCAN with 1/ε∞ of exact exchange (DD-r²SCAN), the middle-range hybrid HISS and plain r²SCAN. Each has its own band edges and its own curves, along the line between the two charges' minima. A small v is a vacancy. These missed their lab check: 20 in HSE06, mostly in GaN, were too large by 0.17 eV on average (53% of their mean), as an offset and not a factor, though changes within a host were good to 28%."], "members": [{"member": "(+2/+1)", "note": "Its own record has further notes.", "HSE06": 1.62, "DD-r²SCAN": 1.77, "HISS": 1.75, "r²SCAN": 1.49}, {"member": "(+1/0)", "note": "Its own record has further notes.", "HSE06": 1.64, "DD-r²SCAN": 1.8, "HISS": 1.74, "r²SCAN": 1.62}, {"member": "(0/-1)", "note": "-1 is never the stable charge. Its own record has further notes. HSE06's, HISS's and r²SCAN's rest on an extended curve.", "HSE06": 2.09, "DD-r²SCAN": 2.24, "HISS": 2.25, "r²SCAN": 2.06}], "agreement": {"margin": 0.03, "all methods": {"on_each_member's_sign": {"agree": 3, "disagree": 0}, "on_each_pair's_order": {"disagree": 0}}, "DD-r²SCAN against HSE06": {"on_each_member's_sign": {"agree": 3, "disagree": 0}, "on_each_pair's_order": {"disagree": 0}, "mean_difference": 0.153, "mean_absolute_difference_as_percent_of_the_mean_size": 8.6, "mean_absolute_difference_in_changes_between_members_as_percent_of_their_mean_size": 2.1}, "HISS against HSE06": {"on_each_member's_sign": {"agree": 3, "disagree": 0}, "on_each_pair's_order": {"disagree": 0}, "mean_difference": 0.13, "mean_absolute_difference_as_percent_of_the_mean_size": 7.3, "mean_absolute_difference_in_changes_between_members_as_percent_of_their_mean_size": 12.8}, "r²SCAN against HSE06": {"on_each_member's_sign": {"agree": 3, "disagree": 0}, "on_each_pair's_order": {"disagree": 0}, "mean_difference": -0.06, "mean_absolute_difference_as_percent_of_the_mean_size": 3.4, "mean_absolute_difference_in_changes_between_members_as_percent_of_their_mean_size": 23.4}}}, {"quantity": "the classical barrier to capturing an electron, in eV, where the level is in the gap and the curves give one under 2.5", "methods_and_checks": ["DFT, in supercells of 120 to 224 sites, with the screened hybrid HSE06, r²SCAN with 1/ε∞ of exact exchange (DD-r²SCAN), the middle-range hybrid HISS and plain r²SCAN. Each has its own band edges and its own curves, along the line between the two charges' minima. A small v is a vacancy. These missed their lab check: half of 16 in HSE06 were 0.12 to 2.3 eV where the measured activation energy is under 0.09, so a high one doesn't show that the real capture is slow."], "members": [{"member": "(+2/+1)", "note": "Its own record has further notes. HSE06's is over 2.5."}, {"member": "(+1/0)", "note": "Its own record has further notes. HSE06's is over 2.5."}, {"member": "(0/-1)", "note": "-1 is never the stable charge. Its own record has further notes. HISS's and r²SCAN's rest on an extended curve.", "HSE06": 0.09, "DD-r²SCAN": 0.0, "HISS": 0.06}]}, {"quantity": "the classical barrier to capturing a hole, in eV, where the level is in the gap and the curves give one under 2.5", "methods_and_checks": ["DFT, in supercells of 120 to 224 sites, with the screened hybrid HSE06, r²SCAN with 1/ε∞ of exact exchange (DD-r²SCAN), the middle-range hybrid HISS and plain r²SCAN. Each has its own band edges and its own curves, along the line between the two charges' minima. A small v is a vacancy. These missed their lab check: half of 16 in HSE06 were 0.12 to 2.3 eV where the measured activation energy is under 0.09, so a high one doesn't show that the real capture is slow."], "members": [{"member": "(+2/+1)", "note": "Its own record has further notes.", "HSE06": 0.08, "r²SCAN": 0.01}, {"member": "(+1/0)", "note": "Its own record has further notes."}, {"member": "(0/-1)", "note": "-1 is never the stable charge. Its own record has further notes. HSE06's is over 2.5."}]}]}